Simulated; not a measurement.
{"formula": "Fe2Ni8Ir", "space_group": "C2/m", "property": "magnetic ground state among collinear orders", "method": {"name": "r²SCAN", "program": "dft", "known_error": "On metals of V to Ni other than oxides and halides in our tests, it told rightly whether a magnet has a net moment or is an antiferromagnet in 82 of 96, made strong magnets' net moments 14% too large on average, and gave moments to 13 of 22 that have no magnetic order. Its competing phases and elements may have used any of our builds. Put on one zero, their energies agreed within 0.13 meV per atom in nine of ten, but about one magnetic run in fifty ended in another state."}, "notes": ["The moments are spins alone, and a site's is that within a sphere whose radius is about 0.4 of its atom's shortest bond.", "A label such as Ni1 counts that element's sites, in the structure's order.", "The values with spin–orbit coupling rest on a further run, with no atom moved and the spins started along c. All the others leave it out.", "Moments that are too large can reverse the polarisation's sign, as they do in iron.", "r²SCAN puts the magnetic metals Cr, Fe and Co too low in energy beside many of their compounds, so one that has been made can seem unstable, most of all where that element is among its competing phases.", "In our tests r²SCAN made most magnetic metals' net moments too large, a few by over half. A weak moment can be several times too large, and even a large one may not be real."], "caution": "Some of these results are doubtful; see the notes after them.", "values": {"magnetic_order": "ferromagnetic", "kind_of_order_is_decided_in_this_method": true, "net_moment_μB_per_formula_unit": 12.41, "magnetisation_T": 1.18, "site_moments_μB": {"Fe": 3.12, "Ni1": 0.78, "Ni2": 0.78, "Ni3": 0.81, "Ni4": 0.78, "Ir": 0.6}, "spin_polarisation_at_fermi_level_percent": -65, "with_spin_orbit": {"sizes_of_spin_moments_μB": {"Fe": 3.12, "Ni": 0.79, "Ir": 0.58}, "net_spin_moment_μB_per_formula_unit": 12.37}, "without_it_on_the_same_k_points": {"sizes_of_spin_moments_μB": {"Fe": 3.12, "Ni": 0.79, "Ir": 0.61}, "net_spin_moment_μB_per_formula_unit": 12.47}, "list_of_orders": [{"order": "parallel spins", "energy_meV_per_magnetic_atom": 0}, {"order": "spins opposed in none of the Fe–Fe pairs at 3.55 Å, all at 3.65 Å, none at 4.26 Å and none at 4.31 Å", "energy_meV_per_magnetic_atom": 32}, {"order": "spins opposed in none of the Fe–Fe pairs at 3.55 Å, half at 3.65 Å, half at 4.26 Å and none at 4.31 Å", "energy_meV_per_magnetic_atom": 37}, {"order": "spins opposed in none of the Fe–Fe pairs at 3.55 Å, all at 3.65 Å, none at 4.26 Å and all at 4.31 Å", "energy_meV_per_magnetic_atom": 46}, {"order": "spins opposed in all of the Fe–Fe pairs at 3.55 Å, none at 3.65 Å, half at 4.26 Å and half at 4.31 Å", "energy_meV_per_magnetic_atom": 75}]}, "structure": {"cell": {"a": 12.779, "b": 3.55, "c": 5.622, "beta": 105.31}, "sites": [["Fe", "4i", 0.3595, 0, 0.8121], ["Ni", "4i", 0.0914, 0, 0.4588], ["Ni", "4i", 0.1835, 0, 0.905], ["Ni", "4i", 0.2728, 0, 0.3657], ["Ni", "4i", 0.4529, 0, 0.2777], ["Ir", "2a", 0, 0, 0]], "relaxed_in": "r²SCAN", "starting_structure": "a calculated one from the Alexandria database"}, "ground_state": {"method": "r²SCAN", "program": "dft", "energy_above_hull_meV_per_atom": 35}, "notes_on_the_results": {"notes": ["By their coarse meshes of k-points, the list's energies can be several meV off.", "The polarisation is averaged over about 0.1 eV, and is negative since it favours the minority spin.", "This is the lowest state found from 15 collinear starts. The list's distances and energies, per Fe or Ni atom, are from rougher runs with fewer k-points, on the structure relaxed from parallel spins. With the two compared states relaxed and with the full k-points, the best other state lies 31 meV per Fe or Ni atom higher. The list leaves out further states, from +63 up."]}}